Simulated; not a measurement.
{"formula": "Cs2RbFe(CN)6", "space_group": "P2_1/c", "property": "Bader charges", "method": {"name": "r²SCAN, with Bader's analysis of the density", "program": "our DFT code", "known_error": "In our tests on over 100 crystals, our DFT code's and VASP's mean charges of an element differed by 0.01 e in the median, and by about 0.3 e at most, in perchlorates, where our DFT code's match a calculation with all the electrons."}, "notes": ["A Bader charge is not an oxidation state: in a salt it's usually smaller, and in an alloy it also counts how the atoms share the space.", "Our own script averages the atoms' charges, and gives any maximum of the density on a bond between two like atoms of a non-metal or metalloid to those atoms.", "The remaining notes are on the crystal's structure and ground state.", "r²SCAN can choose the wrong magnetic order, or give one to a crystal that really has none."], "caution": "The crystal's structure or ground state is in some doubt; see the notes after the results.", "structure": {"cell": {"a": 7.829, "b": 8.257, "c": 13.516, "beta": 123.98}, "sites": [["Cs", "4e", 0.2185, 0.0758, 0.743], ["Rb", "2a", 0, 0, 0], ["Fe", "2d", 0.5, 0, 0.5], ["C", "4e", 0.2646, 0.1184, 0.4688], ["C", "4e", 0.3322, 0.6915, 0.9496], ["C", "4e", 0.4227, 0.0269, 0.3395], ["N", "4e", 0.1183, 0.1884, 0.4473], ["N", "4e", 0.228, 0.6937, 0.4187], ["N", "4e", 0.377, 0.0479, 0.2423]], "relaxed_in": "r²SCAN", "starting_structure": "a calculated one from the Materials Project"}, "values": {"mean_charges_e": {"Cs": 0.91, "Rb": 0.9, "Fe": 1.22, "C": 0.82, "N": -1.47}, "mean_basin_volumes_Å3": {"Cs": 40.2, "Rb": 28.0, "Fe": 7.8, "C": 11.2, "N": 24.5}}, "ground_state": {"method": "r²SCAN", "program": "our DFT code", "energy_above_hull_meV_per_atom": 94, "magnetic_order": "ferromagnetic", "kind_of_order_is_decided_in_this_method": false}, "notes_on_the_results": {"notes": ["The basins leave out 9% of the cell, where the density is under 0.001 electrons per bohr³.", "The remaining notes are on the crystal's structure and ground state.", "The magnetic order is undecided, since the lowest states are too close to rank with confidence. The spins lie 7.8 Å or more apart and hardly couple, so they would be paramagnetic at all but the lowest temperatures.", "The gap depends on the order: in r²SCAN and on the same k-points, another state, with opposed spins and no net moment, has a gap that is 0.05 eV wider.", "Without a U, the gap in r²SCAN of a compound with moments on an open d shell can be several times too narrow."]}, "run_times": {"this_property": ["Our DFT code, r²SCAN single point with Bader charges (32 atoms, 72 k-points, spin-polarised): 1.7 min on 16 vCPUs (AMD EPYC)."]}}